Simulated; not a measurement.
{"formula": "WS2", "space_group": "P6_3/mmc", "property": "point defect", "of": {"defect": "Mo on W's site"}, "method": {"name": "HSE06 supercell at one k-point, with the atoms relaxed from where r²SCAN+rVV10 left them after a search in PBEsol, and corrected for its size, with r²SCAN+rVV10's changes of energy in a larger supercell of 114 atoms", "program": "VASP 6.6.1, with our DFT code for the band gap and the permittivities, and pydefect 0.10.1 for the correction", "known_error": "This sort of defect wasn't checked systematically, but donors' levels deeper than 0.1 eV were 0.3 eV from measured ones on average, and anion vacancies' 0.5 eV; those tests had no larger supercell and no relaxation in the hybrid."}, "notes": ["Charges from +2 to −2 were calculated, in a supercell of 54 atoms whose images lie 9.5 Å apart. There, at one mean-value k-point, away from Γ, VASP relaxed 17 defect structures with PBEsol, and then, with r²SCAN+rVV10, the best at each charge that the defect held. A relaxation stops, often at its first step in the second functional, once it is predicted to gain under 4 meV more in the first or 8 meV in the second, and that gain is counted. One that runs out of steps may have up to 50 meV left. The size correction (after Kumagai and Oba) uses a static permittivity of 5.4 to 13.3 by axis.", "Where Mo has a partly filled d or f shell, its levels are less sure, since its starting structures and spins are r²SCAN's, and a hybrid too can misplace such a shell.", "Only the nearest neighbours are listed, so longer bonds may be left out.", "The remaining notes are on the crystal's structure and ground state.", "The gap in r²SCAN+rVV10 is typically 20 to 30% too narrow, by our tests."], "values": {"host_band_gap_eV": 1.59, "stable_charges": [0], "transition_levels": []}, "structure": {"cell": {"a": 3.17, "c": 12.492}, "sites": [["W", "2c", "1/3", "2/3", 0.25], ["S", "4f", "1/3", "2/3", 0.6249]], "relaxed_in": "r²SCAN+rVV10", "starting_structure": "a measured one from the Crystallography Open Database"}, "ground_state": {"method": "r²SCAN+rVV10", "program": "our DFT code", "energy_above_hull_meV_per_atom": 0, "magnetic_order": "none"}, "notes_on_the_results": {"notes": ["VASP then relaxed the perfect cell and one of the defect's structures in HSE06, on the same lattice but without dispersion forces. The perfect cell's atoms moved by up to 0.02 Å, which gained 0.13 eV, and the defect's structures were given the same moves beforehand. The valence-band top is the perfect cell's highest level, moved by r²SCAN's step from its k-point to the true top. The gap of 1.59 eV is HSE06's by our DFT code on r²SCAN's structure, plus the 0.01 eV by which relaxing widened it at the cell's k-point. These values leave out spin–orbit coupling, which narrows the ground state's gap by 0.05 eV.", "With r²SCAN+rVV10, VASP also relaxed the states that are stable or nearly so in a larger supercell, of 114 atoms whose images lie 13.8 Å apart, and corrected them likewise. That changed their energies by +0.01 eV at 0. HSE06 wasn't run in that cell, and its energies at those charges are given the same changes.", "The defect is neutral at every Fermi level, with no level found in the gap. No positive state was found to be stable in the gap. No negative state was found to be stable in the gap.", "Counting from the valence-band top, the study from r²SCAN+rVV10's energies, in HSE06's gap of 1.58 eV on r²SCAN's structure, has no level in the gap.", "At a charge of 0, it has 6 S at 2.39 Å, where W had 6 S at 2.40 Å.", "The defect's own relaxation in HSE06 gained 0.00 eV at 0."]}, "run_times": {"this_property": ["Our DFT code, r²SCAN single point, 2 runs (6 atoms): 5 s (98 k-points) and 5 s (432 k-points) on 4 vCPUs (AMD EPYC).", "Our DFT code, r²SCAN single point with band energies, 4 runs (6 atoms): from 4 s (98 k-points, bands at 7 k-points) to 5 s (98 k-points, bands at 21 k-points) on 4 vCPUs (AMD EPYC), summing to 18 s.", "Our DFT code, HSE06 single point with band energies (6 atoms, 243 k-points, bands at 4 k-points): 33 s on 16 vCPUs (AMD EPYC).", "Our DFT code, r²SCAN DFPT Γ-point phonons, permittivity and Born charges with their ground state (6 atoms, 243 k-points, 243-point k-mesh for the density and further k-points of its own for the field's response): 18 s on 16 vCPUs (AMD EPYC).", "pydefect, finite-size charge corrections, 11 runs: 2 to 3 s each on 4 vCPUs (AMD EPYC), summing to 25 s.", "Its runs, timed or not, include those on the perfect crystal, and the semilocal search for the defect's structures."]}}